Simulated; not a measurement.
{"film": "amorphous In–Zn oxide (In:Zn = 1:2)", "defect": "an oxygen vacancy", "method": "Plane-wave PAW DFT in VASP 6.6.1, with the potentials In_d, Ga_d_GW, Zn, O and H, at 450 eV, in a periodic amorphous cell of about 72 metal atoms, made self-consistent at the one k-point (¼, ¼, ¼). Each run begins with a rough one in PBEsol, which in a charged cell gives a BRMIX warning, as it starts from neutral atoms. Every run is a single point at a structure that r²SCAN relaxed in our DFT code, in a cell that a learned potential had quenched. A defect's structure is a minimum from a search about one site. It needn't be the lowest there, nor its charge the stable one. The cell has one defect for about 100 O, and a uniform background cancels any charge. Its O are matched to the perfect film's by the least movement, which also names any vacant site, and a distance from the defect is from the nearest of that site and its H. r²SCAN and LAK are meta-GGAs, and HSE06 is a screened hybrid. A quadrupole coupling, as NMR sees it, is C_Q = eQV_zz/h, where V_zz is the largest principal value in size of the electric field gradient at the nucleus, with the atoms at rest and no spin. η is that tensor's asymmetry, from 0 to 1, and near 1 the sign of C_Q means little. Q is 2.85783 for ²H, −25.58 for ¹⁷O, 772 for ¹¹⁵In, 107 for ⁷¹Ga and 122 for ⁶⁷Zn, in mb (Pyykkö, Mol. Phys. 116, 1328, 2018), the last good to 8%. The cores are frozen, so their polarisation is left out. The atoms described are any H, any hydroxyl's O, the nearest metal to any H on metal and, where electrons are trapped, the nearby metal or pair of metals whose spheres gain most s electrons in r²SCAN. Beside an H, those must also match the metals that hold the electrons in our DFT code. If that leaves no O or no metal, the most changed one is added, which is that within 4 Å whose 1s level the defect moves most, up or down. In, Ga and Zn count as bonded to O within 2.65, 2.35 and 2.5 Å, and to H within 2.45, 2.2 and 2.25, and H to O within 1.3.", "film's_making": "The film is modelled by 7 cubic, periodic and stoichiometric cells of 156 atoms, with no surface and no hydrogen of their own. A learned potential cooled each from a melt, at 10 K/ps from 1,900 to 700 K, at no pressure. 1 more of this film's cells was dropped for beginning to crystallise. r²SCAN relaxed the cells to zero pressure, though a cube keeps a shear stress of about 1 GPa, and aged them: it put a vacancy (neutral, and +2) or a proton at each O, or a hydride beside each metal atom, relaxed, undid that and relaxed again, and kept any form that was over 0.04 eV lower with no O–O or metal–metal bond. A wider search can still find lower ones. A sputtered or ALD film isn't made so, and its structure may differ.", "known_errors": "Against PySCF's r²SCAN with all electrons in 11 small molecules, the gradients at In, Ga and Zn were on average 10 to 12% too small with the usual potentials, and 2 to 4% with semicore ones, which free the next s and p shells. With either they were about 4% too small at O, and 3% too large at H. In four cells of amorphous InGaZnO₄, semicore potentials raised In's by 10%, Ga's by 9% and Zn's by 4%. No value here is corrected for that. In five defects' cells with the usual potentials, a cutoff of 600 eV or four k-points moved an element's in r²SCAN by under 1% on average. No larger cell was tried, and no second code has repeated a film.", "lab_check": "Against seven measured couplings of Zn, Ga and O in crystalline oxides and hydroxides, r²SCAN's median miss was 20%, which misses our bar of 15%, LAK's 20% and HSE06's 18%. r²SCAN's were 20 to 26% too small at three Ga, 43% at the one Zn, and up to 17% too large at three O. With semicore potentials, which we tried afterwards, its median miss was 18%. We found none at In or H, or in a film.", "series": "Quadrupole couplings: oxygen vacancies in amorphous In–Zn oxide (In:Zn = 1:2)", "cell": {"name": "cell 6, site 135", "atoms_with_no_defect": "In24 Zn48 O84", "side_Å": 12.61, "film's_density_g/cm³": 6.17}, "charge": "+2", "metals_about_the_vacant_site_in_the_perfect_film": "InZn3", "atoms_within_4_Å_of_the_defect_or_described_below,_by_their_numbers_in_this_cell,_xyz_in_Å": "the vacant site: 0.00 0.00 0.00; Zn 52: 0.37 1.82 1.33; O 133: -1.46 -1.08 -1.63; In 7: -1.41 -1.99 0.22; O 119: -1.52 -0.95 2.01; Zn 43: 2.03 -1.85 0.20; O 99: 1.80 2.14 0.24; O 141: 0.47 -2.76 0.71; Zn 35: -2.37 0.69 -1.61; Zn 27: -2.19 0.87 1.87; O 76: -1.40 2.57 1.21; O 80: -3.19 0.67 0.10; O 153: 1.06 0.58 -3.06; O 89: 0.22 1.11 3.11; O 85: 2.90 -1.03 -1.25; In 22: 2.80 1.00 -1.69; Zn 66: -0.12 -0.80 3.47; In 13: -0.11 -1.09 -3.40; O 136: 0.72 -2.74 -2.43; O 147: -1.65 1.98 -2.85", "about_this_form": ["A wider search in r²SCAN has since found a lower form at this site and charge."], "nuclei": [{"nucleus": "¹⁷O of atom 89", "is": "the most changed O within 4 Å", "neighbours_(and_how_many_O_each_metal_has)": "Zn at 1.92 Å (3 O), Zn at 1.93 Å (4 O), Zn at 1.97 Å (4 O), Zn at 2.13 Å (5 O)", "from_the_defect_Å": 3.31, "in_the_perfect_film": "Zn at 1.93 Å (4 O), Zn at 1.94 Å (4 O), Zn at 1.99 Å (4 O), Zn at 2.00 Å (4 O)", "moved_from_there_Å": 0.14, "in_the_perfect_film_in_r²SCAN": {"C_Q_MHz": 2.44, "η": 0.53}, "C_Q_MHz": {"r²SCAN": 2.64, "LAK": 2.54, "HSE06": 2.72}, "η": {"r²SCAN": 0.59, "LAK": 0.56, "HSE06": 0.61}}, {"nucleus": "⁶⁷Zn of atom 52", "is": "the most changed metal within 4 Å", "neighbours": "O at 1.83, 1.92 and 1.93 Å; nearest metal Zn at 2.78 Å", "from_the_defect_Å": 2.28, "in_the_perfect_film": "O at 1.90, 1.94, 1.99 and 2.03 Å; nearest metal Zn at 2.71 Å", "moved_from_there_Å": 0.41, "in_the_perfect_film_in_r²SCAN": {"C_Q_MHz": 19.9, "η": 0.36}, "C_Q_MHz": {"r²SCAN": 55.2, "LAK": 56.0, "HSE06": 56.1}, "η": {"r²SCAN": 0.41, "LAK": 0.4, "HSE06": 0.46}}], "other_atoms_within_4_Å": {"columns": "the atom (and its neighbours), its distance from the defect in Å, C_Q in MHz in the perfect film in r²SCAN, the same here in r²SCAN, LAK and HSE06, and η here in r²SCAN", "rows": ["O 133 (In2Zn2) 2.44 -3.27 -4.56 -4.28 -4.84 0.31", "In 7 (4 O, was 5 O) 2.44 156 173 172 186 0.84", "O 119 (In2Zn2) 2.69 2.31 -2.73 -2.53 -2.92 0.47", "Zn 43 (4 O) 2.75 27.5 42.8 43.4 43.4 0.47", "O 99 (In2Zn2, was InZn2) 2.81 5.34 -1.70 -1.59 -1.76 0.55", "O 141 (InZn3) 2.89 1.67 0.84 0.78 0.90 0.63", "Zn 35 (4 O) 2.95 19.6 23.9 24.4 24.4 0.91", "Zn 27 (4 O) 3.01 -24.0 -18.1 -18.4 -18.8 0.65", "O 76 (Zn4) 3.17 1.74 4.95 4.67 5.11 0.46", "O 80 (Zn4) 3.26 1.98 2.94 2.80 3.02 0.70", "O 153 (In3Zn) 3.29 -2.77 -2.69 -2.50 -2.86 0.71", "O 85 (In2Zn2) 3.32 -1.37 1.55 1.41 1.67 0.29", "In 22 (6 O, was 5 O) 3.42 282 -281 -279 -295 0.90", "Zn 66 (4 O) 3.56 21.6 20.9 21.2 21.4 0.95", "In 13 (5 O) 3.57 -193 242 241 255 0.56", "O 136 (In2Zn2) 3.73 2.45 2.68 2.45 2.85 0.34", "O 147 (InZn3) 3.84 2.27 1.30 1.31 -1.32 0.96"]}, "run_times": ["r²SCAN ground state, with core levels and field gradients, in VASP, 2 runs (155 to 156 atoms): 397 to 717 s each on 16 vCPUs (AMD EPYC).", "LAK ground state, with core levels and field gradients, in VASP (155 atoms): 773 s on 16 vCPUs (AMD EPYC).", "HSE06 ground state, with core levels and field gradients, in VASP (155 atoms): 2,730 s on 16 vCPUs (AMD EPYC)."]}